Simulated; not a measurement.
{"formula": "CoO(SO4)", "space_group": "C2/c", "property": "electric field gradients and quadrupole couplings", "method": {"name": "r²SCAN+U (U = 2.3 eV on Co)", "program": "dft", "known_error": "In our tests on 74 crystals, none a known magnet or with a U, 83 quadrupole couplings lay typically 10% from the measured ones, but small ones can be far off, and in four salts with nearly degenerate d orbitals Fe's Mössbauer splittings were mostly 1.6 to 3 times too large."}, "notes": ["The gradients are for atoms at rest. Vzz is the tensor's principal value of largest size. A coupling is the size of eQVzz/h, for the isotope's tabulated quadrupole moment Q (Stone, IAEA, INDC(NDS)-0833, 2021). A site's number counts its element's sites in the structure's order.", "The gradients are those of the magnetic state, whose order, uneven filling of the orbitals or slight distortion can give a site a gradient or an asymmetry that the structure's symmetry forbids. Where it makes a site's atoms differ, the largest is given. An NQR line leaves out the hyperfine field of that order, which would split it.", "The remaining notes are on the crystal's structure and ground state.", "In our tests on oxides, the gap in r²SCAN with a U missed measured ones by 0.5 eV on average, and was about as often too wide as too narrow.", "r²SCAN+U can choose the wrong magnetic order, or give one to a crystal that really has none."], "caution": "The crystal's structure or ground state is in some doubt; see the notes after the results.", "values": {"sites": {"Co": {"Vzz_1e21_V_per_m2": 9.41, "asymmetry": 0.25, "Vzz_axis": "at 19° to its shortest bond (to O)", "isotope": "59Co", "quadrupole_coupling_size_MHz": 95.6, "highest_NQR_line_MHz": 20.4}, "S": {"Vzz_1e21_V_per_m2": 2.45, "asymmetry": 0.69, "isotope": "33S", "quadrupole_coupling_size_MHz": 4.11, "highest_NQR_line_MHz": 2.21}, "O1": {"Vzz_1e21_V_per_m2": 6.88, "asymmetry": 0.05, "isotope": "17O", "quadrupole_coupling_size_MHz": 4.26, "highest_NQR_line_MHz": 1.28}, "O2": {"Vzz_1e21_V_per_m2": 13.5, "asymmetry": 0.57, "isotope": "17O", "quadrupole_coupling_size_MHz": 8.37, "highest_NQR_line_MHz": 2.38}, "O3": {"Vzz_1e21_V_per_m2": 13.6, "asymmetry": 0.23, "isotope": "17O", "quadrupole_coupling_size_MHz": 8.43, "highest_NQR_line_MHz": 2.5}}}, "structure": {"cell": {"a": 6.743, "b": 7.872, "c": 6.551, "beta": 113.26}, "sites": [["Co", "4a", 0, 0, 0], ["S", "4e", 0, 0.3285, 0.25], ["O", "4e", 0, 0.921, 0.25], ["O", "8f", 0.1042, 0.2172, 0.1339], ["O", "8f", 0.1704, 0.432, 0.4088]], "relaxed_in": "r²SCAN+U (U = 2.3 eV on Co)", "starting_structure": "a calculated one from the Alexandria database"}, "ground_state": {"method": "r²SCAN+U", "program": "dft", "energy_above_hull_meV_per_atom": 207, "magnetic_order": "antiferromagnetic"}, "notes_on_the_results": {"notes": ["By Löwdin's projections, Co's d orbitals hold 6.92 electrons, and dxy + dx²−y² − (dxz + dyz)/2 − dz² is +0.59, with z along the axis of Vzz. These counts move charge from anions to cations, so they compare only between sites with like neighbours, and to about 0.03 electron. A positive imbalance makes Vzz more positive, but uneven p orbitals, which aren't counted, often outweigh it.", "The remaining notes are on the crystal's structure and ground state.", "Against the structure on which the magnetic orders were first compared, the lowest one's relaxation strains the crystal by up to 1.1%.", "The electrons with a U may settle in several states, and this is the lowest that a search found in this cell."]}, "run_times": {"this_property": ["r²SCAN+U single point with electric field gradients, 2 runs (28 atoms, spin-polarised): 42 s (180 k-points) and 74 s (336 k-points) on 16 vCPUs (AMD EPYC).", "r²SCAN+U single point (28 atoms, 300 k-points, spin-polarised): 90 s on 16 vCPUs (AMD EPYC).", "Together these used 55 vCPU-minutes."]}}